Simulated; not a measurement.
{"material": "amorphous In₅₇Ga₃₃Sn₁₀ oxide", "nominal_atomic_percent": {"Ga": 12.94, "In": 22.35, "O": 60.78, "Sn": 3.92}, "how_its_cells_were_made": "The learned potential PET-MAD-S 1.6 cooled 6 melts of about 101 atoms (starting temperature 3300 to 3600 K) at 73 to 78 K/ps, with its pressure corrected to DFT's, to 45% of their starting temperature, and then to 300 K in a few ps. VASP, in r²SCAN+rVV10 without spin, then relaxed each glass's atoms and volume at 0 K. Springs kept the hot anions from pairing. So fast a quench leaves more disorder than a real glass has, and the composition may really crystallise or unmix.", "cell": "Number 2 of 6. One cell's values scatter about the glass's.", "atoms_in_the_cell": {"Ga": 13, "In": 23, "O": 62, "Sn": 4}, "structure": {"method": "A learned potential's quench, last relaxed in r²SCAN+rVV10 by our DFT code.", "cubic_cell_side_angstrom": 10.896, "positions_angstrom": {"Ga": [[3.03, 4.39, 8.0], [1.04, 2.28, 5.82], [4.47, 5.6, 2.27], [7.16, 6.8, 1.67], [5.17, 9.0, 1.51], [3.68, 10.76, 0.11], [5.09, 3.73, 10.04], [1.96, 5.37, 5.18], [1.36, 1.17, 2.35], [7.46, 9.63, 3.49], [0.37, 4.28, 3.07], [7.0, 10.03, 6.64], [1.45, 8.31, 6.96]], "In": [[9.8, 9.63, 1.79], [8.39, 4.31, 10.47], [3.04, 7.07, 9.87], [2.22, 7.74, 1.98], [0.09, 4.17, 8.68], [7.65, 3.74, 2.71], [6.99, 1.14, 0.69], [2.04, 1.48, 8.61], [8.76, 3.5, 5.78], [4.34, 9.61, 7.94], [5.68, 1.83, 7.79], [8.97, 1.08, 8.18], [0.41, 9.25, 9.59], [9.85, 10.79, 5.34], [7.22, 6.74, 5.11], [2.05, 4.18, 0.41], [9.4, 6.71, 7.63], [5.62, 0.99, 4.55], [10.24, 1.59, 10.79], [3.98, 2.45, 2.45], [10.78, 7.66, 4.42], [7.58, 9.18, 9.93], [4.54, 8.34, 4.51]], "O": [[0.66, 9.43, 5.63], [5.2, 6.37, 4.59], [9.47, 9.42, 3.87], [3.59, 0.98, 4.02], [7.93, 10.49, 1.89], [1.58, 3.0, 2.26], [2.56, 9.03, 3.59], [1.51, 3.23, 7.45], [9.55, 3.75, 3.67], [0.24, 4.94, 1.23], [6.51, 8.08, 0.54], [7.5, 0.05, 4.86], [7.71, 7.45, 8.63], [10.89, 7.85, 2.25], [2.91, 0.94, 1.35], [0.21, 0.36, 9.09], [3.53, 0.2, 9.24], [6.24, 5.22, 1.94], [7.51, 7.73, 3.21], [9.44, 2.86, 9.31], [1.11, 2.68, 10.18], [1.17, 7.66, 10.83], [6.23, 2.26, 9.88], [6.3, 8.51, 5.87], [9.54, 8.58, 10.82], [3.44, 8.96, 0.57], [3.07, 6.0, 0.97], [1.12, 3.78, 4.82], [5.17, 2.67, 5.83], [5.29, 0.15, 6.53], [5.46, 10.63, 0.54], [10.15, 1.81, 6.2], [6.13, 2.09, 2.66], [4.08, 3.58, 0.67], [9.85, 5.71, 9.67], [6.58, 4.98, 9.95], [9.18, 7.0, 5.56], [10.74, 8.17, 7.98], [1.85, 5.25, 9.25], [0.81, 0.8, 4.08], [1.14, 6.76, 6.04], [6.43, 10.14, 8.5], [9.73, 4.73, 7.1], [4.45, 7.48, 2.48], [2.32, 8.71, 8.56], [8.82, 10.2, 7.09], [1.33, 6.0, 3.53], [6.39, 5.48, 6.84], [7.61, 2.21, 7.08], [4.03, 4.28, 3.53], [5.55, 9.78, 3.27], [3.4, 5.05, 6.31], [2.06, 0.88, 6.51], [8.47, 2.74, 1.01], [3.31, 9.09, 6.12], [4.81, 7.86, 8.98], [7.17, 4.43, 4.65], [8.64, 5.85, 1.18], [3.94, 2.86, 8.6], [8.51, 0.3, 10.17], [0.15, 0.3, 1.27], [4.32, 5.33, 9.09]], "Sn": [[6.03, 6.36, 8.57], [5.16, 4.54, 5.34], [10.37, 6.68, 0.52], [2.32, 10.53, 4.93]]}}, "density": {"method": "The volume that VASP's r²SCAN+rVV10 gave after the learned potential's quench.", "known_error": "It was 4% from the measured density (root mean square) in 45 oxide glasses and dense films.", "g_per_cm3": 6.44}, "thermal_conductivity": {"method": "Calculated by the harmonic theory of Allen and Feldman, in r²SCAN+rVV10 without spin, by our plane-wave PAW DFT code. That relaxed the cell's atoms again at its volume, to 0.003 eV/Å, and found its force constants by perturbation theory, at 500 eV and Γ. They were interpolated to 4×4×4 wavevectors, with the long-ranged forces of the Born charges. A mode's diffusivity sums its couplings to the others by the heat flux, and we gave that sum's delta function a Gaussian's standard deviation of 0.99 meV, which is four spacings of the lower half of the modes. The modes have Bose–Einstein statistics, and the structure is frozen at every temperature. Anharmonicity, the long free paths of sound waves, any electrons' heat and a film's interfaces are left out.", "known_error": "It usually reads low, and it failed its check on films. For about 55 bulk oxide glasses at room temperature, it gave a median 0.8 of the measured value, and 0.65 to 1.1 for eight in ten. About a quarter of those were measured as diffusivities, which we multiplied by our own heat capacities. For 19 oxide and nitride films the median was 0.8 too, but that range was 0.5 to 1.6, and it predicted the changes between one laboratory's films no better than assuming none. In–Zn and In–Ga–Zn oxides read 0.45 to 0.75, and no oxide of Hf or Zr could be checked. Other temperatures are nearly unchecked, and the cold values can be much lower still, as Si₃N₄'s was at 100 K.", "at_300_k_w_per_m_k": 0.848, "along_x_y_and_z_at_300_k_w_per_m_k": [0.857, 0.832, 0.854], "by_temperature_w_per_m_k": {"100 K": 0.464, "150 K": 0.618, "200 K": 0.724, "250 K": 0.797, "300 K": 0.848, "400 K": 0.909, "500 K": 0.942, "600 K": 0.961}}, "dielectric_response": {"method": "Perturbation theory in r²SCAN+rVV10 by our DFT code, on a shifted 2×2×2 mesh, with the ions' part from the harmonic modes at Γ. One soft mode can dominate that part in a cell.", "known_error": "These weren't themselves checked against measurements. In 356 oxide cells both constants were a median 2% above those of a method in VASP, whose static constant erred by about 25% against measured oxides. That one was 1.6 to 1.8 times too high for five of nine films with much La or Zr, and only 0.4 to 0.6 of the four highest measured constants, those of Nb₂O₅, SrTa₂O₆, LaLuO₃ and a bismuth borate.", "electronic_dielectric_constant": 4.22, "static_dielectric_constant": 14.2, "mean_born_charges_e": {"Ga": 2.97, "In": 3.32, "O": -2.11, "Sn": 4.01}}, "run_times": ["r²SCAN+rVV10 relaxation, perturbation theory with a field and Allen–Feldman sums in our DFT code (102 atoms): 566 s on 16 vCPUs (AMD EPYC)."]}